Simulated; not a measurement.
{"formula": "Ta5N6", "space_group": "P6_3/mcm", "property": "dilute substitutional solute", "of": {"solute": "Nb", "on_the_site_of": "Ta"}, "method": {"name": "r²SCAN supercell, relaxed in a fixed cell and corrected for its strain", "program": "dft", "known_error": "In pure non-magnetic metals, plain r²SCAN missed 22 measured heats of solution by 0.13 eV on average and up to 0.5, 32 changes of volume by 0.6 Å³ and up to 3.8, with transition metals' the worst, and 18 bindings with a vacancy by 0.07 eV and up to 0.2, and all three heats at saturation were 0.3 to 0.7 eV too high; no compound was checked."}, "notes": ["One atom of Nb took the place of one of Ta in a supercell of 88 atoms that repeats every 10.4 Å, and the atoms were relaxed in the fixed cell. Each of two unlike sites was calculated.", "An element's sites are numbered in the order in which the structure lists them.", "The values leave out spin–orbit coupling."], "structure": {"cell": {"a": 5.185, "c": 10.421}, "sites": [["Ta", "4d", "1/3", "2/3", 0], ["Ta", "6g", 0.3241, 0, 0.25], ["N", "12k", 0.3414, 0, 0.6214]], "relaxed_in": "r²SCAN", "starting_structure": "a measured one from the Crystallography Open Database"}, "values": {"replaces": "Ta", "site": ["Ta", "6g", 0.3241, 0, 0.25], "heat_of_solution_from_its_element_eV": -1.77, "chemical_potential_of_the_replaced_atom_for_that_heat_from_its_element_eV": -1.7, "heat_of_solution_at_saturation_eV": -0.08, "change_of_volume_Å3_per_solute_atom": 0.2}, "ground_state": {"method": "r²SCAN", "program": "dft", "energy_above_hull_meV_per_atom": 18, "magnetic_order": "none"}, "notes_on_the_results": {"notes": ["Its heat of solution on Ta2 is −1.77 eV, counted from bcc Nb (space group Im-3m), so dissolving it gives off heat. By these energies the host can't form from its gas at 1000 K and 1 bar, so that is in the growth that needs the least of it, with a chemical potential, counted from the element at 0 K, of −1.70 eV for Ta, in equilibrium with solid TaN from the Materials Project and solid Ta₃N₅ from the Materials Project. The heat would be −1.70 eV on Ta1. At saturation the heat on Ta2 is −0.08 eV, with chemical potentials, counted from the elements at 0 K, of −1.70 eV for Nb and −1.70 eV for Ta, in equilibrium with solid TaN from the Materials Project, solid Ta₃N₅ from the Materials Project and solid Ta₂NbN₃ from our own calculations. That heat depends on how stable solid Ta₂NbN₃ really is, for which only a predicted structure was used. With little or no cost even then, it may dissolve far beyond the dilute limit, or form a compound that isn't listed. The other elements' sites weren't calculated, and may be cheaper.", "With the Nb on Ta2, relaxing moves the nearest atoms: 6 N by 0.02 Å outwards. The Nb stays on the site, and as nearest neighbours has 6 N at 2.20 Å. By the cell's stress and the host's bulk modulus, each atom of Nb would hardly change the crystal's volume, by 0.2 Å³. The Nb has next to no moment.", "On Ta1 the Nb would change the volume by +0.7 Å³, and has 6 N at 2.14 to 2.22 Å.", "No site between the atoms was calculated. Each cell was relaxed again after the Nb had been pushed 0.3 Å off its place, so that no symmetry could hold it. That lowered the cell's energy by 0.03 eV for the lone Nb on Ta1, and the results above are for that form. A lower form may still have been missed. Zero-point motion and the entropy of vibrations are left out."]}, "run_times": {"this_property": ["Choice of a supercell: 2 s on 16 vCPUs (Intel Xeon).", "r²SCAN single point, 2 runs: 8 s (22 atoms, 864 k-points) and 3.6 min (88 atoms, 6×6×6 k-mesh) on 16 vCPUs (AMD EPYC).", "r²SCAN single point, 3 runs: from 18 s (22 atoms, 864 k-points) to 3.6 min (88 atoms, 3×3×3 k-mesh, spin-polarised) on 4 vCPUs, summing to 4.5 min.", "r²SCAN single point, 2 runs (88 atoms): 6 s (3×3×3 k-mesh, spin-polarised) and 7 s (6×6×6 k-mesh) on one H100 GPU.", "r²SCAN relaxation in a fixed cell (88 atoms, 3×3×3 k-mesh, 6 steps): 5.0 min on 4 vCPUs (Intel Xeon Platinum 8488C).", "r²SCAN relaxation in a fixed cell, 3 runs (88 atoms, 3×3×3 k-mesh): from 48 s (5 steps) to 84 s (4 steps) on 16 vCPUs (AMD EPYC), summing to 3.1 min.", "r²SCAN relaxation in a fixed cell, 3 runs (88 atoms, 3×3×3 k-mesh): from 1.7 min (5 steps) to 2.1 min (7 steps) on 16 vCPUs (AMD EPYC), summing to 5.8 min.", "r²SCAN single point, 2 runs (88 atoms): 2.9 min (3×3×3 k-mesh, spin-polarised) and 8.7 min (6×6×6 k-mesh) on 16 vCPUs (AMD EPYC).", "Together these used 7.1 vCPU-hours and 13 s of an H100.", "Its runs, timed or not, include those on the perfect crystal, but not any shared ones behind its elements' energies and its competing phases."]}}